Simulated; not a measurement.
{"material": "amorphous SiO₂/largely crystalline HfO₂ with an oxide layer of 50% Dy and 50% Nb", "family": "dipole layers between amorphous silica and largely crystalline hafnia", "design": {"dopant": "Dy", "codopant": "Nb", "share": 50}, "added_cations_1e14_per_cm2": {"Dy": 3.63, "Nb": 3.63}, "method": "Learned potentials made this structure. NEP89 quenched the two films, and PET-MAD relaxed them, and then, with every mass set to 25 u, melted the middle of the stack at 5000 K, held it at 3200 K for 4.5 ps, cooled it to 1400 K in 9 ps and then to 100 K, and relaxed it. r²SCAN in our DFT code at 500 eV (PAW, Γ point, dipole correction) then relaxed it for up to 12 steps, towards 0.12 eV/Å. Atoms tagged 0 stayed where the potentials put them, and those tagged 2 moved as one body. The undoped stacks' and crystalline oxides' values were calculated beforehand in our DFT code, with the same PAW files. A threshold shift is the vacuum step of a blank, which is the same stack with a layer of HfO₂, less this stack's. The learned potential is poor for open 4f shells, so it melted Y in place of Dy, and only the DFT relaxation tells the two apart. There Dy is trivalent, with its 4f electrons held in the core, so their levels are left out of the gap.", "check_against_measurements": "This method missed its check: for six elements, differences between mean shifts were 0.32 V off, where 0.25 was allowed and predicting no change gives 0.44. That supports a large change's direction, and not its size. The other quantities are unchecked. Measured with Dy alone, in other stacks: about −0.25 V from a 1 nm cap, of which an unknown share reached the interface (Van Elshocht et al., Journal of Vacuum Science and Technology B 27, 209, 2009). No measured shift was compared for Nb.", "limits": "There is no silicon channel, gate metal or fixed charge, and the layer was put at the interface by hand. The potentials have no explicit long-range electrostatics. PET-MAD's energies favour large dipoles more than r²SCAN's do, so it probably exaggerates differences between layers. The slab's free faces can set its gap. The melt's height is fixed by an assumed volume for each oxide, which the added thickness mostly repeats.", "note": "This is one small glass. Its step scatters from glass to glass by 0.6 to 1.2 V, depending on the layer, so only the mean of many is a prediction. A state's shares are as our DFT code divides it among the atoms, and another division would give other shares.", "caution": "Some of these results are doubtful; see the notes after them.", "zero_of_the_shifts": "The blank only adds HfO₂ to HfO₂, which should shift nothing, yet its vacuum step lies 0.26 ± 0.05 V from that of the stack with no layer, for an unknown cause. So the zero of these shifts is unsure by about that much, and those from the blank were mostly more negative than the measured ones.", "threshold_shift_of_all_cells_V": {"mean": -0.308, "standard_error": 0.074, "cells": 126, "mean_from_the_stack_with_no_layer": -0.041}, "r2SCAN": {"vacuum_step_hafnia_less_silica_eV": -1.678, "slab_gap_eV": 3.588, "highest_filled_state_shares": {"O": 0.94, "Si": 0.03, "Hf": 0.0, "Dy": 0.02, "Nb": 0.0}, "lowest_empty_state_shares": {"O": 0.31, "Si": 0.0, "Hf": 0.04, "Dy": 0.01, "Nb": 0.64}, "threshold_shift_V": 0.296, "largest_force_left_eV_per_angstrom": 0.299, "dopants": {"Dy": {"effective_coordination_number": 5.34, "oxygen_bond_angstrom": 2.247, "share_of_its_oxygens_on_Si": 0.24, "share_of_its_oxygens_on_Hf": 0.62}, "Nb": {"effective_coordination_number": 4.59, "oxygen_bond_angstrom": 1.918, "share_of_its_oxygens_on_Si": 0.21, "share_of_its_oxygens_on_Hf": 0.63}}, "Si_O_Si_bridges": 44, "oxygens_on_one_Si": 8, "O_O_bonds": 0}, "structure_from_the_learned_potentials": {"cell_angstrom": [10.5, 10.5, 30.0], "elements": "O O O O O O O O Si O Si O O O Si O Si O O Si O Si O O Si Si Si O O O Si O O O Si O Si O O O Si O O O O O O O O Si Si Si Si O Si O O O O Si O O Si O Si O Si O O O Si Si Hf O O Hf Hf O O O O Hf O O O O O Hf O Hf O O O O Hf O O Hf O Hf O Hf O O O O O O Hf O O O O Hf Hf Hf O Hf O O Hf O O O Hf O Hf O O O Hf Hf O O Hf O Hf O O O Hf O Hf O O O Dy O O O O O Nb O Nb O Dy O O Nb Dy O O Nb O O O Dy", "tags": "001010101101101100101000000111100101010101101000101000101111001110101011212122221212212111121121211212122211222212112122112122122122112111121211111111111111111111111111", "positions_angstrom": [[5.346, 7.885, 5.751], [6.791, 5.822, 6.152], [6.426, 8.297, 10.153], [0.037, 2.566, 6.967], [3.48, 6.58, 15.13], [3.437, 4.273, 8.386], [2.28, 8.33, 11.922], [1.665, 0.792, 5.999], [6.295, 7.945, 11.741], [7.324, 2.14, 10.304], [1.586, 2.216, 6.761], [7.242, 5.06, 10.123], [0.539, 1.315, 11.691], [2.336, 8.826, 7.497], [8.263, 1.06, 9.544], [1.854, 3.282, 10.41], [7.77, 0.373, 6.6], [4.191, 5.452, 6.127], [5.956, 6.374, 11.901], [1.474, 7.513, 7.974], [5.604, 1.234, 12.074], [8.383, 5.905, 6.421], [7.542, 0.557, 8.195], [5.347, 9.317, 7.947], [9.937, 8.491, 6.211], [5.214, 8.133, 9.062], [2.143, 9.734, 6.136], [1.054, 3.587, 12.968], [6.562, 9.247, 14.76], [3.913, 8.116, 9.979], [10.275, 0.395, 10.595], [5.153, 6.782, 8.146], [8.458, 3.424, 8.286], [4.154, 9.486, 15.44], [2.932, 2.97, 9.201], [8.8, 7.813, 14.897], [5.375, 6.476, 6.549], [8.672, 0.006, 10.787], [8.534, 5.994, 8.046], [3.624, 10.436, 10.986], [9.028, 3.075, 6.788], [8.081, 2.054, 12.836], [9.794, 4.746, 10.102], [8.937, 9.77, 6.3], [4.925, 8.616, 12.398], [9.098, 7.178, 5.674], [3.725, 9.862, 5.695], [1.899, 6.135, 7.194], [9.886, 1.33, 9.292], [8.52, 4.809, 9.156], [8.032, 8.922, 14.043], [2.922, 4.879, 6.955], [5.168, 9.394, 6.319], [10.449, 7.977, 7.665], [8.612, 1.348, 14.196], [0.84, 8.941, 5.432], [10.43, 7.335, 11.724], [3.049, 2.019, 12.369], [0.632, 9.579, 10.32], [1.598, 2.544, 11.873], [6.382, 10.398, 5.886], [2.355, 1.893, 8.147], [3.669, 8.888, 11.377], [4.192, 2.288, 10.0], [6.834, 2.27, 11.836], [8.192, 1.866, 6.091], [4.149, 1.399, 11.363], [2.261, 3.598, 6.163], [1.498, 7.252, 9.568], [8.988, 4.465, 5.936], [1.011, 8.104, 10.883], [6.936, 5.117, 11.707], [3.866, 2.439, 24.143], [6.26, 6.438, 14.708], [2.577, 4.192, 24.513], [5.453, 7.694, 19.248], [1.2, 4.191, 23.043], [0.078, 9.441, 22.747], [7.858, 5.934, 22.552], [7.853, 9.436, 22.552], [4.073, 6.1, 18.915], [3.863, 9.439, 24.144], [9.54, 9.729, 18.803], [5.331, 5.94, 22.745], [5.017, 7.689, 24.564], [6.723, 4.188, 20.883], [2.604, 9.439, 22.56], [2.89, 9.511, 17.133], [1.486, 7.631, 20.719], [0.071, 4.117, 18.972], [6.62, 2.49, 18.968], [7.822, 7.688, 24.505], [6.745, 0.72, 20.882], [3.97, 0.664, 20.689], [1.2, 7.692, 23.045], [9.506, 5.88, 18.74], [2.572, 0.689, 24.515], [2.847, 9.43, 20.483], [3.971, 4.192, 20.595], [3.868, 5.939, 24.141], [9.448, 2.232, 18.876], [6.452, 4.191, 23.038], [4.128, 9.462, 18.765], [10.263, 7.692, 24.568], [5.019, 4.19, 24.566], [2.574, 7.692, 24.516], [1.559, 9.765, 18.893], [2.001, 7.706, 17.2], [9.111, 9.439, 24.136], [2.608, 5.943, 22.56], [0.081, 2.442, 22.747], [5.327, 9.442, 22.748], [4.112, 2.364, 18.859], [9.113, 2.44, 24.137], [5.458, 0.72, 19.261], [2.788, 2.456, 20.439], [5.014, 0.691, 24.568], [5.376, 4.208, 19.117], [7.821, 0.692, 24.501], [10.261, 0.69, 24.565], [3.116, 5.845, 17.047], [9.196, 7.726, 20.484], [7.824, 4.193, 24.514], [6.651, 9.439, 19.0], [6.444, 0.691, 23.036], [7.855, 2.448, 22.553], [8.113, 9.41, 20.424], [0.084, 5.942, 22.752], [10.266, 4.189, 24.567], [1.411, 0.708, 20.928], [1.198, 0.691, 23.043], [9.113, 5.938, 24.139], [10.15, 3.987, 16.839], [10.317, 5.262, 14.452], [6.447, 7.691, 23.035], [5.269, 0.779, 17.154], [2.738, 5.902, 20.447], [2.197, 0.718, 16.642], [1.401, 2.347, 18.946], [2.606, 2.437, 22.561], [8.138, 5.95, 20.356], [5.328, 2.442, 22.747], [8.024, 2.486, 20.444], [9.231, 4.156, 20.534], [5.025, 7.48, 17.072], [9.886, 2.174, 14.752], [10.32, 5.278, 12.039], [6.725, 7.685, 20.89], [2.182, 4.118, 15.981], [9.296, 0.69, 20.823], [4.576, 4.382, 17.193], [7.348, 1.372, 15.226], [0.462, 3.736, 15.214], [1.676, 5.459, 18.605], [4.976, 7.631, 15.238], [6.638, 5.942, 18.952], [0.252, 7.721, 18.821], [7.591, 8.397, 12.562], [8.206, 5.279, 12.733], [0.092, 0.74, 19.406], [3.507, 2.435, 16.68], [6.199, 3.732, 12.102], [4.024, 7.761, 20.706], [5.639, 0.483, 15.387], [8.918, 10.28, 13.932], [4.546, 1.763, 14.804], [1.421, 4.208, 20.852], [8.252, 5.832, 14.943]]}, "structure_after_r2SCAN": {"cell_angstrom": [10.5, 10.5, 30.0], "elements": "O O O O O O O O Si O Si O O O Si O Si O O Si O Si O O Si Si Si O O O Si O O O Si O Si O O O Si O O O O O O O O Si Si Si Si O Si O O O O Si O O Si O Si O Si O O O Si Si Hf O O Hf Hf O O O O Hf O O O O O Hf O Hf O O O O Hf O O Hf O Hf O Hf O O O O O O Hf O O O O Hf Hf Hf O Hf O O Hf O O O Hf O Hf O O O Hf Hf O O Hf O Hf O O O Hf O Hf O O O Dy O O O O O Nb O Nb O Dy O O Nb Dy O O Nb O O O Dy", "tags": "001010101101101100101000000111100101010101101000101000101111001110101011212122221212212111121121211212122211222212112122112122122122112111121211111111111111111111111111", "positions_angstrom": [[5.346, 7.885, 5.751], [6.791, 5.822, 6.152], [6.408, 8.307, 10.173], [0.037, 2.566, 6.967], [3.24, 6.857, 14.618], [3.437, 4.273, 8.386], [2.207, 8.302, 11.898], [1.665, 0.792, 5.999], [6.26, 7.914, 11.744], [7.241, 2.107, 10.262], [1.586, 2.216, 6.761], [7.245, 5.049, 10.127], [0.463, 1.371, 11.704], [2.336, 8.826, 7.497], [8.248, 1.067, 9.539], [1.812, 3.299, 10.36], [7.77, 0.373, 6.6], [4.191, 5.452, 6.127], [5.862, 6.357, 11.846], [1.474, 7.513, 7.974], [5.528, 1.214, 12.077], [8.383, 5.905, 6.421], [7.542, 0.557, 8.195], [5.347, 9.317, 7.947], [9.937, 8.491, 6.211], [5.214, 8.133, 9.062], [2.143, 9.734, 6.136], [0.896, 3.715, 12.869], [6.403, 9.435, 14.615], [3.905, 8.164, 9.976], [10.259, 0.443, 10.575], [5.153, 6.782, 8.146], [8.458, 3.424, 8.286], [3.914, 9.851, 14.915], [2.932, 2.97, 9.201], [8.628, 7.959, 15.047], [5.375, 6.476, 6.549], [8.675, -0.006, 10.756], [8.534, 5.994, 8.046], [3.526, 10.441, 11.1], [9.028, 3.075, 6.788], [8.002, 2.06, 12.756], [9.806, 4.747, 10.073], [8.937, 9.77, 6.3], [4.856, 8.561, 12.424], [9.098, 7.178, 5.674], [3.725, 9.862, 5.695], [1.899, 6.135, 7.194], [9.855, 1.4, 9.301], [8.52, 4.809, 9.156], [7.907, 9.002, 14.066], [2.922, 4.879, 6.955], [5.168, 9.394, 6.319], [10.449, 7.977, 7.665], [8.518, 1.389, 14.139], [0.84, 8.941, 5.432], [10.251, 7.546, 11.597], [2.934, 2.097, 12.362], [0.7, 9.691, 10.25], [1.492, 2.626, 11.822], [6.382, 10.398, 5.886], [2.355, 1.893, 8.147], [3.599, 8.88, 11.384], [4.157, 2.267, 10.026], [6.744, 2.265, 11.782], [8.192, 1.866, 6.091], [4.05, 1.419, 11.406], [2.261, 3.598, 6.163], [1.478, 7.276, 9.572], [8.988, 4.465, 5.936], [0.954, 8.192, 10.822], [6.852, 5.098, 11.693], [3.304, 2.902, 23.609], [6.114, 6.697, 14.698], [2.015, 4.655, 23.979], [4.902, 8.161, 18.757], [0.638, 4.654, 22.509], [-0.484, 9.904, 22.212], [7.296, 6.397, 22.018], [7.29, 9.899, 22.018], [3.546, 6.532, 18.451], [3.3, 9.902, 23.61], [8.999, 10.19, 18.255], [4.769, 6.403, 22.211], [4.455, 8.152, 24.03], [6.177, 4.654, 20.362], [2.042, 9.902, 22.026], [2.528, 9.977, 16.532], [0.919, 8.12, 20.139], [-0.469, 4.584, 18.466], [6.082, 2.947, 18.462], [7.26, 8.151, 23.97], [6.208, 1.188, 20.374], [3.389, 1.128, 20.18], [0.638, 8.155, 22.511], [8.918, 6.323, 18.113], [2.01, 1.152, 23.981], [2.256, 9.883, 19.923], [3.39, 4.642, 20.093], [3.306, 6.402, 23.607], [8.892, 2.691, 18.374], [5.889, 4.654, 22.504], [3.597, 9.916, 18.278], [9.701, 8.155, 24.034], [4.456, 4.653, 24.032], [2.012, 8.155, 23.982], [1.035, 10.26, 18.272], [1.595, 8.179, 16.615], [8.549, 9.902, 23.602], [2.046, 6.406, 22.026], [-0.482, 2.904, 22.213], [4.765, 9.904, 22.214], [3.593, 2.83, 18.337], [8.551, 2.903, 23.602], [4.906, 1.175, 18.807], [2.234, 2.916, 19.892], [4.452, 1.154, 24.034], [4.844, 4.677, 18.658], [7.259, 1.155, 23.967], [9.699, 1.153, 24.031], [2.688, 6.337, 16.559], [8.677, 8.173, 19.887], [7.262, 4.656, 23.98], [6.116, 9.892, 18.514], [5.882, 1.154, 22.502], [7.293, 2.911, 22.019], [7.596, 9.858, 19.89], [-0.479, 6.405, 22.218], [9.703, 4.652, 24.033], [0.837, 1.137, 20.384], [0.636, 1.154, 22.509], [8.55, 6.401, 23.605], [9.547, 4.367, 16.365], [10.152, 5.529, 14.223], [5.885, 8.154, 22.501], [4.835, 1.115, 16.736], [2.16, 6.374, 19.919], [1.971, 1.232, 16.017], [0.833, 2.796, 18.424], [2.044, 2.9, 22.027], [7.596, 6.427, 19.811], [4.766, 2.904, 22.213], [7.489, 2.944, 19.917], [8.68, 4.644, 19.998], [4.461, 7.934, 16.64], [9.788, 2.233, 14.656], [10.167, 5.496, 11.971], [6.202, 8.137, 20.375], [1.804, 4.463, 15.745], [8.75, 1.136, 20.3], [4.204, 4.88, 16.709], [7.242, 1.444, 15.15], [0.194, 3.936, 14.934], [1.106, 5.995, 18.09], [4.748, 7.903, 14.787], [6.098, 6.412, 18.441], [-0.274, 8.175, 18.182], [7.532, 8.364, 12.598], [8.072, 5.299, 12.751], [-0.454, 1.191, 18.864], [3.382, 2.888, 16.09], [6.087, 3.718, 12.032], [3.461, 8.232, 20.2], [5.444, 0.74, 15.049], [8.845, 10.319, 13.905], [4.645, 2.205, 14.397], [0.85, 4.674, 20.312], [8.135, 5.94, 15.08]]}, "notes_on_the_results": {"known_limit": "Where our DFT code holds a lanthanide's 4f shell in the core, it uses pslibrary's PAW files with an added f projector. That projector was set by agreement with VASP, so a repeat in VASP isn't wholly independent. "}, "run_times": ["melt and quench of 2 cells with the learned potential PET-MAD, 64 runs (168 atoms): 1,987 to 5,715 s each on 4 vCPUs (AMD EPYC, Intel Xeon).", "r²SCAN relaxation in our DFT code, 127 runs (168 atoms): 121 to 622 s each on 16 vCPUs (AMD EPYC, Intel Xeon).", "HSE06 single point in our DFT code, 4 runs (168 atoms): 424 to 1,151 s each on 16 vCPUs (AMD EPYC, Intel Xeon)."]}